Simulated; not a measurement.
{"formula": "BaV2O6·H2O", "space_group": "P2_12_12_1", "property": "relaxed structure and ground state", "method": {"name": "HSEsol", "program": "dft", "in_general": "The crystal is relaxed with density functional theory in a plane-wave PAW code, using HSEsol, a hybrid of PBEsol with a quarter of exact exchange at short range, with spin. DFT starts from a learned potential's guess (PET-MAD or PET-OMat) where that lies near the starting structure, and from the starting structure too where the guess goes far. A few collinear magnetic orders are tried wherever a moment survives, and the relaxation keeps the starting symmetry unless such an order lowers it. All this is at 0 K, for perfectly ordered crystals, without zero-point energy, spin–orbit coupling, a Hubbard U or long-range dispersion forces. Here r²SCAN relaxes each crystal first and searches its magnetic orders. HSEsol then relaxes it again on a coarser k-mesh, and its energy is corrected to the usual mesh by the change that r²SCAN shows between the two. In HSE06, where we tested it, that leaves an error of about 2 meV per atom in an insulator, and up to 20 in a metal. Where both functionals give a crystal no moments and a gap of over 0.15 eV, and r²SCAN shows that the coarser mesh displaces its structure, that is corrected in the same way.", "caveats": ["HSEsol keeps HSE06's screening length, which HSE06's authors chose partly by its agreement with 13 solids' measured band gaps, and this crystal may have been among them."]}, "values": {"volume_Å3_per_atom": 13.35, "density_g_per_cm3": 3.66, "formation_energy_eV_per_atom": -2.347, "band_gap_eV": 4.89, "least_direct_gap_eV": 4.94, "magnetic_order": "none"}, "structure": {"cell": {"a": 7.31, "b": 8.901, "c": 9.847}, "sites": [["Ba", "4a", 0.2305, 0.1095, 0.4701], ["V", "4a", 0.0246, 0.7732, 0.6775], ["V", "4a", 0.2113, 0.4999, 0.4876], ["O", "4a", 0.0058, 0.2379, 0.6624], ["O", "4a", 0.0529, 0.599, 0.5911], ["O", "4a", 0.087, 0.3848, 0.3958], ["O", "4a", 0.0952, 0.8649, 0.3426], ["O", "4a", 0.1495, 0.6029, 0.0739], ["O", "4a", 0.1719, 0.3698, 0.8841], ["O", "4a", 0.2029, 0.88, 0.6675], ["H", "4a", 0.0179, 0.8746, 0.262], ["H", "4a", 0.1534, 0.7672, 0.3378]], "relaxed_in": "HSEsol", "starting_structure": "one from the Crystallography Open Database (Avtamonova et al., Izvestiya Akademii Nauk SSSR, Neorganicheskie Materialy, 1988), to which we added H by geometry", "before_relaxation": {"space_group": "P2_12_12_1", "cell": {"a": 7.412, "b": 9.011, "c": 9.741}, "sites": [["Ba", "4a", 0.2448, 0.0999, 0.4794], ["V", "4a", 0.0343, 0.7667, 0.6771], ["V", "4a", 0.2296, 0.4954, 0.4953], ["O", "4a", 0.0089, 0.2387, 0.6584], ["O", "4a", 0.054, 0.5894, 0.5916], ["O", "4a", 0.118, 0.3785, 0.396], ["O", "4a", 0.125, 0.861, 0.321], ["O", "4a", 0.1341, 0.6052, 0.0925], ["O", "4a", 0.144, 0.3736, 0.8959], ["O", "4a", 0.2213, 0.8639, 0.6709], ["H", "4a", 0.0615, 0.8351, 0.2348], ["H", "4a", 0.1735, 0.7696, 0.3637]]}}, "notes_on_the_results": {"notes": ["Relaxed BaV₂O₆·H₂O: space group P2_12_12_1, 48 atoms in the primitive cell, 13.35 Å³ per atom, 3.66 g/cm³", "Neighbours: Ba has 10 O at 2.70 to 3.06 Å. V1 and V2 have 4 O at 1.61 to 1.78 Å [VO₄ tetrahedron, uneven bonds, angles 105 to 113°]. O1, O3, O5 and O7 have 1 V at 1.61 to 1.64 Å and 2 Ba at 2.76 to 3.02 Å. O2 has 2 V at 1.78 Å (141° apart) and 1 Ba at 3.06 Å. O4 has 2 H at 0.97 and 0.98 Å (107° apart) and 1 Ba at 2.70 Å. O6 has 2 V at 1.76 and 1.78 Å (155° apart). H1 has 1 O at 0.98 Å, and faces 1 O at 1.73 Å (O–H···O 171°). H2 has 1 O at 0.97 Å, and faces 1 O at 1.82 Å (O–H···O 154°). The shortest V–V distance is 3.36 Å and Ba–V 3.48 Å.", "DFT ends in this structure both from the starting structure and from a learned potential's guess. Those two relaxations were in r²SCAN, from whose result HSEsol went on.", "Formation energy: −2.347 eV per atom, from bcc Ba (space group Im-3m), bcc V (space group Im-3m, ferromagnetic in the lowest state that our search found in HSEsol, unlike the real metal), O₂ molecules and H₂ molecules.", "Magnetism: no moments.", "r²SCAN had relaxed the crystal to 13.57 Å³ per atom.", "Band gap (HSEsol): 4.89 eV, indirect, from Γ to the zone-boundary point k = (0.5, 0.5, 0). The least direct gap is 4.94 eV, at Γ. On this structure r²SCAN's gap is 3.70 eV, and its least direct gap is 3.75 eV. Here k is in the reciprocal axes of the conventional cell."]}, "run_times": {"this_calculation": ["The learned potential PET-OMat, first guess at the structure, which DFT may not use (48 atoms): 13 s on 4 vCPUs (Intel Xeon).", "r²SCAN single point, 4 runs (48 atoms): from 23 s (72 k-points) to 40 s (3×3×3 k-mesh, spin-polarised) on 16 vCPUs, summing to 1.9 min.", "r²SCAN single point (48 atoms, 8 k-points): 22 s on 4 vCPUs (Intel Xeon).", "r²SCAN relaxation, 2 runs (48 atoms): 33 s (3×3×3 k-mesh, 9 steps) and 38 s (12 k-points, 7 steps) on 16 vCPUs (AMD EPYC).", "HSEsol relaxation (48 atoms, 8 k-points, 10 steps): 21 min on 16 vCPUs (AMD EPYC).", "r²SCAN single point with band energies, 2 runs (48 atoms, 16 k-points): 14 s (bands at 18 k-points) and 56 s (bands at 43 k-points) on 16 vCPUs.", "HSEsol single point with band energies (48 atoms, 12 k-points, bands at 2 k-points): 6.1 min on 16 vCPUs (Intel Xeon).", "Together these used 8.4 vCPU-hours."]}}